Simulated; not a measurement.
{"formula": "Ag6Sn", "space_group": "R-3m", "property": "Mössbauer parameters", "of": {"nucleus": "119Sn"}, "method": {"name": "r²SCAN", "program": "dft", "known_error": "In our tests its isomer shifts missed 27 measured ones by 0.12 mm/s on average, and its splittings were typically a quarter off, and too large for tin(II)."}, "notes": ["The parameters are for atoms at rest. Velocities are for the γ ray of 23.87 keV.", "The isomer shift is against CaSnO₃ or SnO₂, from the density at the nucleus by a straight line that is fitted to the measured shifts of 27 sites. How well it ranks similar crystals hasn't been tested.", "Spin–orbit coupling is left out, which can move the gradients at and beside Sn. In our tests it moved some heavy elements' by next to nothing, and Bi's in Bi₂Se₃ by over half.", "The remaining notes are on the crystal's structure and ground state.", "r²SCAN puts grey tin, the reference for Sn, about 0.1 eV per atom too far below white tin, the metal (against the real difference in Mehl et al., arXiv:2010.07168). So a metal's formation energy can be about 0.1 eV too high for each Sn atom, as our fit to measured intermetallics also finds, with a wide scatter. That changes its energy above the hull only where elemental Sn is a competing phase."], "caution": "Some of these results are doubtful; see the notes after them.", "structure": {"cell": {"a": 4.687, "c": 20.115}, "sites": [["Ag", "6c", 0, 0, 0.1443], ["Ag", "6c", 0, 0, 0.285], ["Ag", "6c", 0, 0, 0.4308], ["Sn", "3a", 0, 0, 0]], "relaxed_in": "r²SCAN", "starting_structure": "a calculated one from the Alexandria database"}, "values": {"sites": {"Sn": {"isomer_shift_mm_per_s": 2.06, "quadrupole_splitting_mm_per_s": null}}}, "ground_state": {"method": "r²SCAN", "program": "dft", "energy_above_hull_meV_per_atom": 37, "magnetic_order": "none"}, "notes_on_the_results": {"notes": ["At Sn the quadrupole splitting comes out as 0.15 mm/s in size. That isn't given as a value, since a coarser mesh of k-points changes it by 0.05 mm/s."]}, "run_times": {"this_property": ["r²SCAN single point with electric field gradients (7 atoms, 3,136 k-points): 13 s on 16 vCPUs (Intel Xeon).", "r²SCAN single point with electric field gradients (7 atoms, 1,568 k-points): 31 s on 4 vCPUs (Intel Xeon).", "Together these used 5.5 vCPU-minutes."]}}